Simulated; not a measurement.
{"formula": "YNiP", "space_group": "P6_3/mmc", "property": "orbital make-up of the electronic states", "method": {"name": "r²SCAN, with Löwdin's projections of the states", "program": "our DFT code", "known_error": "In our tests on 61 crystals, our DFT code and VASP agreed within 0.05 eV on a centre and 1 point on a share nine times in ten, but another choice of orbitals often changes a share by 10 to 60% of itself, and typically moves a centre by 0.1 eV, or by 0.3 for an early metal's d and 0.7 for a metal's p."}, "notes": ["Our DFT code projects the states on free atoms' orbitals, made orthogonal by Löwdin's method, and our own script averages over energy, so counts and shares are approximate.", "A shell's centre is the mean energy of the middle 80% of its filled states, over all its element's atoms, and its marks are the means around their 10% and 90% points. Its count includes its share of the bonds, so a formally empty shell has one too.", "Energies are from the Fermi level, and states are counted down to −12 eV, or −17 for Y 4d and P 3p. A shell may have gaps between its marks, so its centre is a mean and needn't be a level. Weight in a distant band can pull a mark far out, and the centre too.", "Densities of states are of both spins, and are converged to about 5%, except beside narrow peaks and in dips. Those at the Fermi level are averaged over about 0.1 eV, so beside a steep edge they take in its tail.", "The rest of the states lies in shells that aren't named, such as most elements' outer s, or in no orbital, as between the atoms. Most metals' empty p shells aren't projected on, so their neighbours' counts and shares take in part of that weight.", "The d shell of Y is wide enough to take in part of the neighbours' states, so its weight in the filled states and at the Fermi level can be too high."], "structure": {"cell": {"a": 3.871, "c": 15.584}, "sites": [["Y", "2a", 0, 0, 0], ["Y", "2b", 0, 0, 0.25], ["Ni", "4f", "1/3", "2/3", 0.1281], ["P", "4f", "1/3", "2/3", 0.6231]], "relaxed_in": "r²SCAN", "starting_structure": "a calculated one from the Materials Project"}, "values": {"filled_shells": {"Y 4d": {"electrons_per_atom": 2.1, "centre_eV": -2.92, "lower_mark_eV": null, "upper_mark_eV": -0.4}, "Ni 3d": {"electrons_per_atom": 8.9, "centre_eV": -2.07, "lower_mark_eV": -4.0, "upper_mark_eV": -0.9}, "P 3p": {"electrons_per_atom": 4.0, "centre_eV": -3.96, "lower_mark_eV": -5.7, "upper_mark_eV": -1.0}}, "states_at_the_fermi_level_per_eV_per_atom": 0.47, "mean_states_per_eV_per_atom_in_ranges_from_the_fermi_level": {"−1.5 to 0 eV": 0.84, "−0.3 to 0 eV": 0.43, "0 to 0.3 eV": 0.47, "0 to 1.5 eV": 0.4}, "shares_at_the_fermi_level_percent": {"Y 4d": 48, "Ni 3d": 26, "P 3p": 12, "the rest": 14}, "states_at_the_fermi_level_per_eV_per_atom_of_its_element": {"Y 4d": 0.68, "Ni 3d": 0.36, "P 3p": 0.17}}, "ground_state": {"method": "r²SCAN", "program": "our DFT code", "energy_above_hull_meV_per_atom": 0, "magnetic_order": "none"}, "notes_on_the_results": {"notes": ["Part of Y 4d lies far down, among the s bands, which pull its lower mark down to −8.6 eV, so that isn't given as a value.", "Within 1.5 eV of the Fermi level the density of states, per eV and atom and averaged over about 0.1 eV, is highest (1.35) at −1.40 eV. It stays above half of that from −2.68 to −0.63 eV. Within 1.5 eV of the Fermi level it is lowest (0.21) at the upper end of that range."]}, "run_times": {"this_property": ["Our DFT code, r²SCAN single point with density of states (12 atoms, 363 k-points, 2,000-point k-mesh for the density of states): 20 s on 16 vCPUs (AMD EPYC)."]}}